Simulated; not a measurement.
{"formula": "CaCuSb", "space_group": "P6_3/mmc", "property": "point defect", "of": {"defect": "Sn on Sb's site"}, "method": {"name": "r²SCAN supercell at one k-point, searched from several starting structures in PBEsol, corrected for its size, and set against HSE06's band edges", "program": "VASP 6.6.1, with our DFT code for the band edges and the permittivity, and pydefect 0.10.1 for the correction", "known_error": "Twenty-four acceptors' levels were 0.26 eV from measured ones on average, and mostly too deep; formation energies were 0.5 eV off for Schottky and Frenkel pairs, nearly all in halides, and a like calculation of neutral oxygen vacancies was 0.8 eV off; those tests had no host whose gap r²SCAN closes."}, "notes": ["Charges from +1 to −1 were calculated, in a supercell of 48 atoms whose images lie 11.3 Å apart. There, at one mean-value k-point, away from Γ, VASP relaxed six defect structures with PBEsol, and then, with r²SCAN, the best at each charge that the defect held. A relaxation stops, often at its first step in the second functional, once it is predicted to gain under 4 meV more in the first or 8 meV in the second, and that gain is counted. One that runs out of steps may have up to 50 meV left. The size correction (after Kumagai and Oba) uses a static permittivity of 18 to 24 by axis, from our DFT code's perturbation theory with r²SCAN. That functional gives this crystal next to no gap, so the permittivity is a rough one, from a coarse k-mesh that avoids the points of high symmetry, and with the response to a field in HSE06."], "caution": "Some of these results are doubtful; see the notes after them.", "values": {"host_band_gap_eV": 0.29, "stable_charges": [0, -1], "transition_levels": [{"charges": "0/-1", "above_valence_band_eV": 0.01, "below_conduction_band_eV": 0.29, "kind": "shallow acceptor"}], "formation_energy_with_fermi_level_at_valence_band_top_eV": {"0": -0.1, "-1": -0.09}, "formation_energy_with_fermi_level_in_mid_gap_eV": -0.24, "growth_for_these_energies": {"favours_the_defect": "most", "chemical_potentials_from_elements_at_0_K_eV": {"Sn": -0.15, "Sb": -0.98}, "in_equilibrium_with": ["elemental Cu", "solid Ca₁₆Sb₁₁ from Alexandria", "solid CaCu₂Sn₂ from the Materials Project"]}}, "structure": {"cell": {"a": 4.432, "c": 8.241}, "sites": [["Ca", "2a", 0, 0, 0], ["Cu", "2c", "1/3", "2/3", 0.25], ["Sb", "2d", "1/3", "2/3", 0.75]], "relaxed_in": "r²SCAN", "starting_structure": "a measured one from the Crystallography Open Database"}, "ground_state": {"method": "r²SCAN", "program": "our DFT code", "energy_above_hull_meV_per_atom": 0, "magnetic_order": "none"}, "notes_on_the_results": {"notes": ["Aligned by the mean electrostatic potential, HSE06's valence-band top lies 0.22 eV below r²SCAN's, and its conduction-band bottom 0.09 eV above r²SCAN's, whose bands overlap by 0.01 eV with the supercell's settings. Since its bands meet or nearly do, r²SCAN's edges needn't be the same states as HSE06's, so whatever rests on them is rough. Spin–orbit coupling is left out, and may narrow that gap by up to a few tenths of an eV. Unless it is said below, a deep level stays put while those edges move, so its depth changes by that edge's shift.", "The level (0/−1) is shallow: no deeper state of its hole was found by a search that began in PBEsol, and a hydrogen-like model with a calculated band mass of 0.17 free-electron masses binds it by under 0.01 eV.", "At a charge of −1, it has 3 Cu at 2.55 Å and 6 Ca at 3.25 Å, where Sb had 3 Cu at 2.56 Å and 6 Ca at 3.29 Å.", "When neutral it costs about nothing, so it mixes freely with the host.", "With so narrow a gap in r²SCAN the bands are far from parabolic, so the band mass is rough, and so is a shallow level's depth. Only the nearest neighbours are listed, so longer bonds may be left out.", "The remaining notes are on the crystal's structure and ground state.", "The ground state's bands, in r²SCAN, touch or overlap only slightly, and that functional can close a real gap.", "Spin–orbit coupling takes the ground state's density of states at the Fermi level from 0.02 to 0.06 per eV per atom."]}, "run_times": {"this_property": ["Our DFT code, r²SCAN single point (6 atoms, 75 k-points): 5 s on 4 vCPUs (AMD EPYC).", "Our DFT code, HSE06 single point with band energies (6 atoms, 144 k-points, bands at 1 k-point): 30 s on 16 vCPUs (AMD EPYC).", "Our DFT code, r²SCAN single point with band energies (6 atoms, 196 k-points, bands at 4 k-points): 7 s on 4 vCPUs (AMD EPYC).", "Our DFT code, r²SCAN DFPT permittivity and Born charges with their ground state, stopped by an error (6 atoms, 75 k-points): 73 s on 16 vCPUs (AMD EPYC).", "Our DFT code, HSE06 DFPT permittivity and Born charges with their ground state (6 atoms, 75 k-points): 12 min on 16 vCPUs (AMD EPYC).", "Our DFT code, r²SCAN DFPT Γ-point phonons with their ground state (6 atoms, 75 k-points): 8.6 min on 4 vCPUs (AMD EPYC).", "pydefect, finite-size charge corrections, 5 runs: 2 s each on 4 vCPUs (AMD EPYC), summing to 10 s.", "Its runs, timed or not, include those on the perfect crystal, and any on an element, but not those behind its hull of competing phases."]}}